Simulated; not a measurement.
{"material": "Ge₀.₈₇₅Sn₀.₁₂₅/Ge on Ge(110)", "family": "junctions of silicon, germanium and tin", "design": {"substrate": "Ge", "face": "110", "first": "Ge0.875Sn0.125", "second": "Ge"}, "junction": "Ge₀.₈₇₅Sn₀.₁₂₅/Ge on Ge(110)", "substrate": "Ge", "face": "110", "method": "VASP. Each layer is strained to the substrate's lattice and relaxed in r²SCAN+rVV10. Its band edges are HSE06's, plus the shift that spin–orbit coupling gives the valence edge in r²SCAN. A superlattice of the two, relaxed in r²SCAN, lines them up. An alloy's conduction edge is the centre of its lowest unfolded valley. Its valence edge comes from the centre of its cell's three top levels, split again by the standard three-band formula, with its parents' calculated splitting under this strain and the cell's own strength of spin–orbit coupling.", "check_against_measurements": {"summary": "Against 19 measured junctions on (001), the barrier for holes missed by 0.10 eV on average, which passed narrowly. Most were measured by only one laboratory each, 17 have pure silicon as one side, and only three differ in tin, by up to 10%. The four barriers for electrons all join silicon to alloys with at most 35% germanium, so those in germanium-rich or tin alloys are unchecked, as are junctions of germanium with its tin alloys, the (110) face and the gaps.", "properties": {"barrier for holes": {"bar": "met", "least_change_taken_as_resolved": "0.2 eV"}, "barrier for electrons": {"bar": "missed, with only four measured junctions against the six needed, though those were 0.05 eV off on average", "least_change_taken_as_resolved": "0.2 eV"}}}, "limits": "The atoms are at rest and the interfaces abrupt. Each layer is taken as coherent and uniform, whether or not it could be grown so. This method's gaps are mostly too small, by up to about 0.3 eV in cubic III–V compounds, 0.5 in cubic II–VI ones and 0.9 in ZnO, so it can close a narrow gap that is really open. Against the centre of the top levels in cells of 256 atoms, in r²SCAN without spin–orbit coupling, an alloy's valence edge was mostly within 0.04 eV, but up to 0.12 too low in alloys of very unlike anions, whose highest, partly localised level lay up to 0.18 above it. The small cell also mixes the valleys, so the conduction edge can lie 0.3 eV above the cell's lowest level, and is then uncertain by about 0.1.", "definition": "A barrier is the step in energy that a carrier meets in passing from the first layer into the second, as the mean of the superlattice's two interfaces. For electrons it is the second layer's conduction edge less the first's, and for holes the first layer's valence edge less the second's.", "barriers_eV": {"HSE06": {"electrons": 0.185, "holes": 0.258}, "HSE06 with spin–orbit coupling": {"electrons": 0.185, "holes": 0.266}}, "alignment_as_calculated": "of type I, with both carriers in the first layer, though its smaller barrier is near enough to zero for the method's error to change the type", "first_layer": {"material": "Ge0.875Sn0.125", "cell": "one special quasirandom structure of 32 atoms", "unstrained_a_by_Vegards_law_A": 5.761, "mean_strain_in_plane_percent": -1.93, "strain_along_growth_axis_percent": 1.19, "mean_tensile_stress_in_plane_GPa": -3.3, "mean_bond_lengths_A": {"Ge–Ge": 2.443, "Ge–Sn": 2.57, "Sn–Sn": 2.685}, "band_gap_eV": {"HSE06": 0.369, "HSE06 with spin–orbit coupling": 0.266}, "HSE06_valleys_above_conduction_edge_eV": {"L": [0.38, 0.35, 0.02, 0.0], "Γ": [0.11], "Δ": [0.5, 0.49, 0.23], "X": [0.64, 0.57, 0.28]}, "splitting_of_top_two_valence_bands_from_its_parents_under_this_strain_eV": 0.128, "small_cells_own_highest_level_above_the_valence_edge_eV": 0.014, "structure_before_relaxing": {"cell_A": [[7.99, 0.0, 0.0], [0.0, 11.3, 0.0], [0.0, 0.0, 8.243]], "symbols": ["Ge", "Ge", "Ge", "Ge", "Ge", "Ge", "Ge", "Sn", "Ge", "Ge", "Ge", "Ge", "Ge", "Sn", "Ge", "Sn", "Ge", "Ge", "Ge", "Ge", "Ge", "Ge", "Ge", "Ge", "Ge", "Ge", "Ge", "Ge", "Ge", "Ge", "Sn", "Ge"], "positions_A": [[0.0, 0.0, 1.03], [0.0, 1.412, 3.091], [1.998, 2.825, 3.091], [1.998, 4.238, 1.03], [0.0, 0.0, 5.152], [0.0, 1.412, 7.213], [1.998, 2.825, 7.213], [1.998, 4.238, 5.152], [0.0, 5.65, 1.03], [0.0, 7.062, 3.091], [1.998, 8.475, 3.091], [1.998, 9.888, 1.03], [0.0, 5.65, 5.152], [0.0, 7.062, 7.213], [1.998, 8.475, 7.213], [1.998, 9.888, 5.152], [3.995, 0.0, 1.03], [3.995, 1.412, 3.091], [5.993, 2.825, 3.091], [5.993, 4.238, 1.03], [3.995, 0.0, 5.152], [3.995, 1.412, 7.213], [5.993, 2.825, 7.213], [5.993, 4.238, 5.152], [3.995, 5.65, 1.03], [3.995, 7.062, 3.091], [5.993, 8.475, 3.091], [5.993, 9.888, 1.03], [3.995, 5.65, 5.152], [3.995, 7.062, 7.213], [5.993, 8.475, 7.213], [5.993, 9.888, 5.152]]}, "structure_after_relaxing": {"cell_A": [[7.99, 0.0, 0.0], [0.0, 11.3, 0.0], [0.0, 0.0, 8.244]], "symbols": ["Ge", "Ge", "Ge", "Ge", "Ge", "Ge", "Ge", "Sn", "Ge", "Ge", "Ge", "Ge", "Ge", "Sn", "Ge", "Sn", "Ge", "Ge", "Ge", "Ge", "Ge", "Ge", "Ge", "Ge", "Ge", "Ge", "Ge", "Ge", "Ge", "Ge", "Sn", "Ge"], "positions_A": [[0.002, 0.013, 1.051], [-0.015, 1.428, 3.063], [2.012, 2.745, 3.003], [2.014, 4.179, 1.064], [-0.061, 0.112, 5.135], [-0.033, 1.401, 7.245], [1.994, 2.762, 7.307], [2.008, 4.175, 5.128], [-0.006, 5.535, 1.132], [-0.033, 7.049, 3.049], [1.997, 8.408, 3.004], [2.018, 9.892, 1.053], [-0.081, 5.642, 5.033], [0.049, 6.96, 7.238], [2.089, 8.476, 7.315], [2.011, 9.878, 5.145], [4.002, 0.032, 1.064], [4.007, 1.42, 3.063], [5.971, 2.836, 3.078], [5.975, 4.194, 1.05], [4.055, 0.133, 5.123], [4.024, 1.404, 7.245], [5.991, 2.86, 7.23], [5.967, 4.214, 5.135], [4.002, 5.615, 1.049], [4.023, 7.052, 3.063], [5.989, 8.513, 3.069], [5.985, 9.971, 1.133], [4.057, 5.72, 5.143], [3.965, 6.982, 7.25], [5.923, 8.611, 7.213], [5.98, 9.991, 5.034]]}}, "second_layer": {"material": "Ge", "cell": "four atoms", "unstrained_a_by_Vegards_law_A": 5.65, "mean_strain_in_plane_percent": 0.0, "strain_along_growth_axis_percent": -0.0, "mean_tensile_stress_in_plane_GPa": -0.1, "mean_bond_lengths_A": {"Ge–Ge": 2.447}, "band_gap_eV": {"HSE06": 0.812, "HSE06 with spin–orbit coupling": 0.716}, "HSE06_valleys_above_conduction_edge_eV": {"L": [-0.0, -0.0, 0.0, 0.0], "Γ": [0.09], "Δ": [0.24, 0.24, 0.24], "X": [0.44, 0.44, 0.44]}, "r2SCAN_splitting_of_top_two_valence_bands_eV": 0.0, "structure_before_relaxing": {"cell_A": [[3.995, 0.0, 0.0], [0.0, 5.65, 0.0], [0.0, 0.0, 3.995]], "symbols": ["Ge", "Ge", "Ge", "Ge"], "positions_A": [[0.0, 0.0, 0.999], [0.0, 1.412, 2.996], [1.998, 2.825, 2.996], [1.998, 4.238, 0.999]]}, "structure_after_relaxing": {"cell_A": [[3.995, 0.0, 0.0], [0.0, 5.65, 0.0], [0.0, 0.0, 3.995]], "symbols": ["Ge", "Ge", "Ge", "Ge"], "positions_A": [[0.0, 0.0, 0.999], [0.0, 1.412, 2.996], [1.998, 2.825, 2.996], [1.998, 4.238, 0.999]]}}, "superlattice_before_relaxing": {"cell_A": [[7.99, 0.0, 0.0], [0.0, 11.3, 0.0], [0.0, 0.0, 32.469]], "symbols": ["Ge", "Ge", "Ge", "Ge", "Ge", "Ge", "Ge", "Sn", "Ge", "Ge", "Ge", "Ge", "Ge", "Sn", "Ge", "Sn", "Ge", "Ge", "Ge", "Ge", "Ge", "Ge", "Ge", "Ge", "Ge", "Ge", "Ge", "Ge", "Ge", "Ge", "Sn", "Ge", "Ge", "Ge", "Ge", "Ge", "Ge", "Ge", "Ge", "Sn", "Ge", "Ge", "Ge", "Ge", "Ge", "Sn", "Ge", "Sn", "Ge", "Ge", "Ge", "Ge", "Ge", "Ge", "Ge", "Ge", "Ge", "Ge", "Ge", "Ge", "Ge", "Ge", "Sn", "Ge", "Ge", "Ge", "Ge", "Ge", "Ge", "Ge", "Ge", "Ge", "Ge", "Ge", "Ge", "Ge", "Ge", "Ge", "Ge", "Ge", "Ge", "Ge", "Ge", "Ge", "Ge", "Ge", "Ge", "Ge", "Ge", "Ge", "Ge", "Ge", "Ge", "Ge", "Ge", "Ge", "Ge", "Ge", "Ge", "Ge", "Ge", "Ge", "Ge", "Ge", "Ge", "Ge", "Ge", "Ge", "Ge", "Ge", "Ge", "Ge", "Ge", "Ge", "Ge", "Ge", "Ge", "Ge", "Ge", "Ge", "Ge", "Ge", "Ge", "Ge", "Ge", "Ge", "Ge", "Ge"], "positions_A": [[0.002, 0.013, 1.051], [7.975, 1.428, 3.063], [2.012, 2.745, 3.003], [2.014, 4.179, 1.064], [7.929, 0.112, 5.135], [7.957, 1.401, 7.245], [1.994, 2.762, 7.307], [2.008, 4.175, 5.128], [7.984, 5.535, 1.132], [7.958, 7.049, 3.049], [1.997, 8.408, 3.004], [2.018, 9.892, 1.053], [7.91, 5.642, 5.033], [0.049, 6.96, 7.238], [2.089, 8.476, 7.315], [2.011, 9.878, 5.145], [4.002, 0.032, 1.064], [4.007, 1.42, 3.063], [5.971, 2.836, 3.078], [5.975, 4.194, 1.05], [4.055, 0.133, 5.123], [4.024, 1.404, 7.245], [5.991, 2.86, 7.23], [5.967, 4.214, 5.135], [4.002, 5.615, 1.049], [4.023, 7.052, 3.063], [5.989, 8.513, 3.069], [5.985, 9.971, 1.133], [4.057, 5.72, 5.143], [3.965, 6.982, 7.25], [5.923, 8.611, 7.213], [5.98, 9.991, 5.034], [0.002, 0.013, 9.295], [7.975, 1.428, 11.307], [2.012, 2.745, 11.247], [2.014, 4.179, 9.308], [7.929, 0.112, 13.379], [7.957, 1.401, 15.489], [1.994, 2.762, 15.551], [2.008, 4.175, 13.372], [7.984, 5.535, 9.376], [7.958, 7.049, 11.293], [1.997, 8.408, 11.248], [2.018, 9.892, 9.297], [7.91, 5.642, 13.277], [0.049, 6.96, 15.482], [2.089, 8.476, 15.559], [2.011, 9.878, 13.389], [4.002, 0.032, 9.308], [4.007, 1.42, 11.307], [5.971, 2.836, 11.322], [5.975, 4.194, 9.294], [4.055, 0.133, 13.368], [4.024, 1.404, 15.489], [5.991, 2.86, 15.474], [5.967, 4.214, 13.379], [4.002, 5.615, 9.293], [4.023, 7.052, 11.307], [5.989, 8.513, 11.313], [5.985, 9.971, 9.377], [4.057, 5.72, 13.387], [3.965, 6.982, 15.494], [5.923, 8.611, 15.457], [5.98, 9.991, 13.278], [7.99, 0.0, 17.487], [7.99, 1.412, 19.484], [1.998, 2.825, 19.484], [1.998, 4.238, 17.487], [7.99, 0.0, 21.482], [7.99, 1.412, 23.48], [1.998, 2.825, 23.48], [1.998, 4.238, 21.482], [7.99, 0.0, 25.477], [7.99, 1.412, 27.475], [1.998, 2.825, 27.475], [1.998, 4.238, 25.477], [7.99, 0.0, 29.472], [7.99, 1.412, 31.47], [1.998, 2.825, 31.47], [1.998, 4.238, 29.472], [7.99, 5.65, 17.487], [7.99, 7.062, 19.484], [1.998, 8.475, 19.484], [1.998, 9.888, 17.487], [7.99, 5.65, 21.482], [7.99, 7.062, 23.48], [1.998, 8.475, 23.48], [1.998, 9.888, 21.482], [7.99, 5.65, 25.477], [7.99, 7.062, 27.475], [1.998, 8.475, 27.475], [1.998, 9.888, 25.477], [7.99, 5.65, 29.472], [7.99, 7.062, 31.47], [1.998, 8.475, 31.47], [1.998, 9.888, 29.472], [3.995, 0.0, 17.487], [3.995, 1.412, 19.484], [5.993, 2.825, 19.484], [5.993, 4.238, 17.487], [3.995, 0.0, 21.482], [3.995, 1.412, 23.48], [5.993, 2.825, 23.48], [5.993, 4.238, 21.482], [3.995, 0.0, 25.477], [3.995, 1.412, 27.475], [5.993, 2.825, 27.475], [5.993, 4.238, 25.477], [3.995, 0.0, 29.472], [3.995, 1.412, 31.47], [5.993, 2.825, 31.47], [5.993, 4.238, 29.472], [3.995, 5.65, 17.487], [3.995, 7.062, 19.484], [5.993, 8.475, 19.484], [5.993, 9.888, 17.487], [3.995, 5.65, 21.482], [3.995, 7.062, 23.48], [5.993, 8.475, 23.48], [5.993, 9.888, 21.482], [3.995, 5.65, 25.477], [3.995, 7.062, 27.475], [5.993, 8.475, 27.475], [5.993, 9.888, 25.477], [3.995, 5.65, 29.472], [3.995, 7.062, 31.47], [5.993, 8.475, 31.47], [5.993, 9.888, 29.472]]}, "superlattice_after_relaxing": {"cell_A": [[7.99, 0.0, 0.0], [0.0, 11.3, 0.0], [0.0, 0.0, 32.469]], "symbols": ["Ge", "Ge", "Ge", "Ge", "Ge", "Ge", "Ge", "Sn", "Ge", "Ge", "Ge", "Ge", "Ge", "Sn", "Ge", "Sn", "Ge", "Ge", "Ge", "Ge", "Ge", "Ge", "Ge", "Ge", "Ge", "Ge", "Ge", "Ge", "Ge", "Ge", "Sn", "Ge", "Ge", "Ge", "Ge", "Ge", "Ge", "Ge", "Ge", "Sn", "Ge", "Ge", "Ge", "Ge", "Ge", "Sn", "Ge", "Sn", "Ge", "Ge", "Ge", "Ge", "Ge", "Ge", "Ge", "Ge", "Ge", "Ge", "Ge", "Ge", "Ge", "Ge", "Sn", "Ge", "Ge", "Ge", "Ge", "Ge", "Ge", "Ge", "Ge", "Ge", "Ge", "Ge", "Ge", "Ge", "Ge", "Ge", "Ge", "Ge", "Ge", "Ge", "Ge", "Ge", "Ge", "Ge", "Ge", "Ge", "Ge", "Ge", "Ge", "Ge", "Ge", "Ge", "Ge", "Ge", "Ge", "Ge", "Ge", "Ge", "Ge", "Ge", "Ge", "Ge", "Ge", "Ge", "Ge", "Ge", "Ge", "Ge", "Ge", "Ge", "Ge", "Ge", "Ge", "Ge", "Ge", "Ge", "Ge", "Ge", "Ge", "Ge", "Ge", "Ge", "Ge", "Ge", "Ge", "Ge"], "positions_A": [[-0.017, -0.017, 1.058], [7.959, 1.429, 3.043], [2.001, 2.752, 2.916], [1.991, 4.26, 1.01], [7.93, 0.132, 5.119], [7.957, 1.412, 7.227], [1.991, 2.774, 7.277], [2.012, 4.156, 5.074], [7.97, 5.657, 1.019], [7.946, 7.064, 3.017], [1.993, 8.404, 2.994], [1.989, 9.87, 1.037], [7.912, 5.629, 4.982], [0.05, 6.965, 7.182], [2.088, 8.487, 7.284], [2.011, 9.897, 5.117], [4.001, -0.032, 1.037], [4.016, 1.422, 3.002], [5.976, 2.864, 3.053], [5.989, 4.239, 1.033], [4.047, 0.167, 5.089], [4.022, 1.418, 7.22], [5.991, 2.868, 7.21], [5.963, 4.214, 5.119], [4.006, 5.653, 1.058], [4.027, 7.062, 3.074], [5.984, 8.531, 3.03], [5.991, 9.867, 0.996], [4.052, 5.718, 5.133], [3.964, 6.992, 7.226], [5.923, 8.624, 7.158], [5.972, 10.024, 4.985], [-0.001, 0.02, 9.267], [7.978, 1.438, 11.272], [2.012, 2.762, 11.218], [2.011, 4.197, 9.275], [7.93, 0.117, 13.337], [7.953, 1.409, 15.436], [1.996, 2.757, 15.53], [2.009, 4.187, 13.355], [7.98, 5.555, 9.336], [7.959, 7.061, 11.259], [1.997, 8.42, 11.22], [2.014, 9.9, 9.267], [7.909, 5.657, 13.248], [0.042, 6.965, 15.464], [2.092, 8.472, 15.538], [2.01, 9.88, 13.368], [4.001, 0.036, 9.274], [4.005, 1.429, 11.27], [5.972, 2.844, 11.289], [5.975, 4.206, 9.266], [4.053, 0.138, 13.33], [4.034, 1.416, 15.443], [5.996, 2.88, 15.427], [5.968, 4.227, 13.337], [4.003, 5.627, 9.264], [4.022, 7.062, 11.272], [5.988, 8.521, 11.281], [5.985, 9.972, 9.337], [4.059, 5.732, 13.346], [3.975, 6.989, 15.45], [5.923, 8.638, 15.45], [5.979, 9.996, 13.249], [8.005, 0.028, 17.481], [8.013, 1.415, 19.503], [2.013, 2.821, 19.565], [2.02, 4.163, 17.54], [7.993, -0.018, 21.495], [7.993, 1.401, 23.496], [2.002, 2.816, 23.509], [2.0, 4.254, 21.532], [7.992, -0.006, 25.505], [7.99, 1.403, 27.509], [1.999, 2.812, 27.502], [2.0, 4.222, 25.509], [7.99, -0.004, 29.515], [7.995, 1.404, 31.525], [1.994, 2.832, 31.495], [1.996, 4.225, 29.492], [7.999, 5.53, 17.6], [8.003, 7.049, 19.514], [2.004, 8.478, 19.496], [2.024, 9.909, 17.505], [7.991, 5.66, 21.527], [7.99, 7.053, 23.53], [1.999, 8.461, 23.514], [1.998, 9.865, 21.513], [7.991, 5.633, 25.516], [7.988, 7.05, 27.508], [1.997, 8.463, 27.504], [2.0, 9.879, 25.507], [7.989, 5.634, 29.501], [7.991, 7.054, 31.488], [1.991, 8.475, 31.496], [1.996, 9.88, 29.498], [3.994, 0.063, 17.513], [3.985, 1.411, 19.543], [5.989, 2.795, 19.511], [5.978, 4.191, 17.504], [4.001, -0.034, 21.514], [3.999, 1.398, 23.502], [5.995, 2.817, 23.497], [6.0, 4.235, 21.496], [3.997, -0.006, 25.509], [3.995, 1.402, 27.51], [5.991, 2.815, 27.51], [5.993, 4.221, 25.506], [3.991, -0.006, 29.511], [3.982, 1.402, 31.517], [5.988, 2.805, 31.517], [5.99, 4.222, 29.515], [3.993, 5.613, 17.478], [3.993, 7.051, 19.475], [5.997, 8.457, 19.522], [5.985, 9.991, 17.628], [4.003, 5.653, 21.496], [4.002, 7.054, 23.507], [5.998, 8.466, 23.53], [6.001, 9.858, 21.526], [3.997, 5.637, 25.507], [3.997, 7.051, 27.51], [5.993, 8.468, 27.509], [5.994, 9.883, 25.516], [3.992, 5.638, 29.514], [3.986, 7.057, 31.515], [5.991, 8.454, 31.482], [5.991, 9.884, 29.503]]}, "run_times": ["r²SCAN+rVV10 relaxation of a strained layer in VASP, 2 runs (4 to 32 atoms): 65 to 2,469 s each on 16 vCPUs (AMD EPYC, Intel Xeon).", "r²SCAN and HSE06 levels of a strained layer in VASP, 2 runs (4 to 32 atoms): 246 to 4,764 s each on 16 vCPUs (AMD EPYC, Intel Xeon).", "r²SCAN levels of a strained layer, without and with spin–orbit coupling, in VASP, 2 runs (4 to 32 atoms): 62 to 1,335 s each on 16 vCPUs (AMD EPYC, Intel Xeon).", "r²SCAN relaxation of the superlattice in VASP (128 atoms): 4,632 s on 60 vCPUs (AMD EPYC)."]}